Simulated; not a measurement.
{"material": "amorphous SiO₂/largely crystalline HfO₂ with an oxide layer of 75% La and 25% Tc", "family": "dipole layers between amorphous silica and largely crystalline hafnia", "design": {"dopant": "La", "codopant": "Tc", "share": 25}, "added_cations_1e14_per_cm2": {"La": 5.44, "Tc": 1.81}, "method": "Learned potentials made this structure. NEP89 quenched the two films, and PET-MAD relaxed them, and then, with every mass set to 25 u, melted the middle of the stack at 5000 K, held it at 3200 K for 4.5 ps, cooled it to 1400 K in 9 ps and then to 100 K, and relaxed it. r²SCAN at 500 eV (PAW, Γ point, dipole correction) then relaxed it for up to 12 steps, towards 0.12 eV/Å. Atoms tagged 0 stayed where the potentials put them, and those tagged 2 moved as one body. The undoped stacks' and crystalline oxides' values were calculated beforehand in the DFT code, with the same PAW files. A threshold shift is the vacuum step of a blank, which is the same stack with a layer of HfO₂, less this stack's. In trials with Tc alone, no chain of bonds joined the silica to the hafnia in 8 of 11 cells. The shift of such a cell is that of two separate faces with the oxide between them, and not of a bonded gate stack.", "check_against_measurements": "This method missed its check: for six elements, differences between mean shifts were 0.32 V off, where 0.25 was allowed and predicting no change gives 0.44. That supports a large change's direction, and not its size. The other quantities are unchecked. No measured shift was compared for Tc.", "limits": "There is no silicon channel, gate metal or fixed charge, and the layer was put at the interface by hand. The potentials have no explicit long-range electrostatics. PET-MAD's energies favour large dipoles more than r²SCAN's do, so it probably exaggerates differences between layers. The slab's free faces can set its gap. The melt's height is fixed by an assumed volume for each oxide, which the added thickness mostly repeats.", "note": "This is one small glass. Its step scatters from glass to glass by 0.6 to 1.2 V, depending on the layer, so only the mean of many is a prediction. A state's shares are as the DFT code divides it among the atoms, and another division would give other shares.", "zero_of_the_shifts": "The blank only adds HfO₂ to HfO₂, which should shift nothing, yet its vacuum step lies 0.26 ± 0.05 V from that of the stack with no layer, for an unknown cause. So the zero of these shifts is unsure by about that much, and those from the blank were mostly more negative than the measured ones.", "threshold_shift_of_all_cells_V": {"mean": -0.511, "standard_error": 0.071, "cells": 113, "mean_from_the_stack_with_no_layer": -0.247}, "r2SCAN": {"vacuum_step_hafnia_less_silica_eV": -0.373, "slab_gap_eV": 1.938, "highest_filled_state_shares": {"Si": 0.0, "O": 0.95, "Hf": 0.04, "Tc": 0.0, "La": 0.01}, "lowest_empty_state_shares": {"Si": 0.0, "O": 0.47, "Hf": 0.02, "Tc": 0.49, "La": 0.02}, "threshold_shift_V": -1.602, "largest_force_left_eV_per_angstrom": 0.107, "dopants": {"La": {"effective_coordination_number": 5.13, "oxygen_bond_angstrom": 2.401, "share_of_its_oxygens_on_Si": 0.34, "share_of_its_oxygens_on_Hf": 0.62}, "Tc": {"effective_coordination_number": 3.86, "oxygen_bond_angstrom": 1.722, "share_of_its_oxygens_on_Si": 0.0, "share_of_its_oxygens_on_Hf": 0.25}}, "Si_O_Si_bridges": 42, "oxygens_on_one_Si": 12, "O_O_bonds": 0}, "structure_from_the_learned_potentials": {"cell_angstrom": [10.5, 10.5, 30.0], "elements": "Si Si O O O Si O Si Si O O Si O O Si O O O O O O Si O O Si Si Si Si O O O Si O O O O Si O Si O O O O O Si O O O Si O O Si O Si O O Si O O O Si O Si O O O O O Si O Si O O O O Hf O Hf O Hf O O Hf O Hf Hf O O Hf O O O Hf O Hf O Hf O O O Hf O Hf O Hf Hf O Hf O O O O O O O O O O O O Hf O O O O Hf Hf O O Hf O O O Hf Hf Hf O Hf O O Hf O O O O Tc O La O La O La O O O La O O O La O O O La Tc O O O", "tags": "011011000100011110110110101111011001110111111100100100111010000011000100212111112222122221121212211111221112212111212121221212121222212221112211111111111111111111111111", "positions_angstrom": [[5.265, 9.789, 6.129], [7.662, 5.709, 9.245], [1.392, 7.48, 13.749], [4.364, 3.748, 6.534], [8.804, 5.158, 10.372], [10.399, 8.141, 13.851], [2.082, 4.79, 7.184], [4.171, 7.804, 8.142], [0.012, 1.104, 6.856], [5.187, 8.17, 11.856], [4.382, 6.175, 7.861], [0.307, 8.926, 5.864], [2.952, 1.602, 7.339], [10.214, 2.046, 13.42], [9.145, 9.206, 11.138], [7.855, 3.04, 13.504], [4.977, 3.023, 13.6], [5.263, 8.869, 7.506], [1.246, 5.027, 10.724], [9.451, 0.331, 11.339], [6.665, 4.502, 8.654], [3.714, 7.886, 11.256], [1.789, 2.922, 9.083], [0.81, 10.486, 5.967], [10.43, 1.563, 11.862], [8.231, 9.89, 6.101], [9.99, 5.786, 15.73], [6.722, 7.73, 11.506], [3.005, 4.313, 14.939], [10.137, 2.907, 10.966], [0.596, 0.721, 8.354], [2.846, 4.838, 11.124], [9.848, 4.5, 14.695], [3.448, 6.298, 5.493], [4.139, 8.991, 5.203], [7.499, 9.176, 11.329], [2.785, 0.2, 11.341], [6.228, 3.177, 10.932], [2.056, 1.378, 8.672], [2.699, 9.082, 11.654], [9.387, 8.47, 9.686], [1.419, 0.946, 11.823], [6.758, 6.785, 10.126], [2.81, 3.856, 12.405], [10.284, 4.385, 10.271], [4.136, 0.775, 11.941], [1.498, 8.148, 5.073], [10.365, 4.466, 8.66], [9.217, 3.021, 14.353], [6.758, 9.815, 5.442], [2.825, 8.132, 7.284], [5.528, 3.622, 9.551], [8.307, 6.558, 7.953], [2.994, 7.885, 5.676], [3.903, 7.98, 9.676], [2.819, 0.453, 9.725], [3.369, 3.14, 13.815], [8.932, 0.849, 6.492], [7.32, 6.865, 12.676], [9.318, 9.075, 5.175], [3.603, 5.219, 6.754], [0.397, 2.699, 6.745], [4.455, 2.186, 7.14], [5.073, 0.924, 6.303], [4.068, 4.377, 10.068], [9.56, 7.092, 14.832], [5.297, 2.321, 8.539], [10.45, 8.149, 7.282], [1.056, 3.74, 7.854], [3.262, 6.361, 11.693], [9.045, 8.014, 8.112], [8.076, 9.159, 7.534], [2.102, 5.697, 24.867], [2.418, 6.938, 20.909], [9.098, 5.697, 24.864], [8.858, 2.234, 17.818], [9.262, 6.929, 20.843], [3.879, 8.592, 20.712], [4.76, 9.958, 16.878], [7.333, 0.022, 20.727], [9.091, 2.887, 24.923], [2.097, 0.446, 24.873], [0.349, 1.738, 24.501], [0.353, 0.485, 22.918], [9.405, 5.365, 19.226], [9.105, 9.576, 23.404], [9.103, 0.448, 24.875], [0.348, 3.211, 23.115], [3.85, 6.986, 24.499], [0.397, 6.814, 18.938], [9.218, 5.745, 17.152], [5.6, 8.136, 24.927], [7.166, 7.229, 20.769], [5.596, 0.446, 24.86], [2.11, 7.186, 17.728], [7.358, 0.479, 22.917], [2.101, 4.324, 23.396], [5.505, 4.367, 21.297], [6.332, 7.644, 16.457], [10.155, 3.511, 18.686], [7.032, 3.425, 20.313], [7.495, 8.789, 19.543], [9.095, 4.322, 23.398], [7.336, 5.733, 22.917], [0.608, 7.869, 20.859], [3.867, 1.867, 20.814], [4.125, 3.261, 19.447], [5.593, 4.326, 23.4], [2.102, 2.888, 24.924], [8.384, 1.525, 19.822], [2.1, 8.139, 24.925], [10.109, 0.634, 17.722], [2.096, 9.38, 21.376], [5.722, 9.343, 21.362], [7.354, 8.457, 23.115], [5.107, 6.931, 20.553], [5.595, 5.694, 24.878], [9.058, 9.85, 21.41], [3.838, 0.477, 22.912], [7.345, 0.484, 17.324], [5.601, 9.568, 23.396], [5.593, 2.887, 24.924], [3.139, 8.502, 18.831], [3.851, 8.453, 23.107], [5.185, 2.146, 16.552], [3.845, 1.737, 24.493], [3.665, 5.258, 20.543], [3.847, 3.201, 23.099], [2.383, 1.23, 17.359], [7.349, 6.986, 24.501], [0.353, 8.457, 23.105], [0.354, 5.734, 22.912], [7.343, 3.207, 23.105], [2.099, 10.361, 18.781], [0.353, 6.99, 24.495], [2.102, 9.574, 23.398], [3.854, 5.73, 22.916], [2.672, 6.286, 14.653], [8.917, 3.989, 21.064], [4.801, 6.238, 14.228], [7.346, 1.74, 24.496], [9.105, 8.136, 24.927], [7.278, 3.338, 18.371], [5.968, 1.694, 20.841], [2.62, 1.852, 14.368], [5.676, 6.213, 15.855], [1.254, 8.997, 17.124], [9.446, 8.982, 17.848], [10.298, 9.559, 14.574], [10.459, 1.965, 20.917], [0.394, 9.396, 19.572], [0.958, 0.712, 15.547], [1.935, 1.492, 20.1], [9.86, 8.334, 12.295], [2.308, 4.022, 21.327], [3.139, 3.456, 17.425], [3.949, 0.103, 19.838], [1.119, 5.974, 16.082], [9.219, 2.276, 15.784], [6.496, 4.799, 12.863], [7.021, 5.335, 15.235], [7.43, 5.668, 19.584], [3.488, 7.11, 16.198], [6.189, 1.294, 12.414], [5.876, 0.593, 16.368], [6.25, 0.32, 14.7], [2.919, 5.515, 18.63], [5.13, 5.167, 17.079]]}, "structure_after_r2SCAN": {"cell_angstrom": [10.5, 10.5, 30.0], "elements": "Si Si O O O Si O Si Si O O Si O O Si O O O O O O Si O O Si Si Si Si O O O Si O O O O Si O Si O O O O O Si O O O Si O O Si O Si O O Si O O O Si O Si O O O O O Si O Si O O O O Hf O Hf O Hf O O Hf O Hf Hf O O Hf O O O Hf O Hf O Hf O O O Hf O Hf O Hf Hf O Hf O O O O O O O O O O O O Hf O O O O Hf Hf O O Hf O O O Hf Hf Hf O Hf O O Hf O O O O Tc O La O La O La O O O La O O O La O O O La Tc O O O", "tags": "011011000100011110110110101111011001110111111100100100111010000011000100212111112222122221121212211111221112212111212121221212121222212221112211111111111111111111111111", "positions_angstrom": [[5.265, 9.789, 6.129], [7.666, 5.702, 9.243], [1.456, 7.17, 13.61], [4.364, 3.748, 6.534], [8.807, 5.139, 10.367], [10.489, 7.88, 13.734], [2.082, 4.79, 7.184], [4.171, 7.804, 8.142], [0.012, 1.104, 6.856], [5.199, 8.125, 11.881], [4.382, 6.175, 7.861], [0.307, 8.926, 5.864], [2.952, 1.602, 7.339], [10.338, 1.888, 13.268], [9.18, 9.094, 11.13], [7.92, 2.745, 13.381], [5.068, 2.815, 13.473], [5.263, 8.869, 7.506], [1.246, 4.894, 10.784], [9.488, 0.214, 11.284], [6.665, 4.502, 8.654], [3.735, 7.893, 11.239], [1.794, 2.919, 9.081], [0.81, 10.486, 5.967], [10.466, 1.473, 11.703], [8.231, 9.89, 6.101], [10.069, 5.529, 15.529], [6.727, 7.651, 11.543], [3.097, 3.888, 15.05], [10.066, 2.822, 10.859], [0.596, 0.721, 8.354], [2.87, 4.825, 11.137], [9.874, 4.296, 14.446], [3.448, 6.298, 5.493], [4.139, 8.991, 5.203], [7.54, 9.082, 11.363], [2.852, 0.161, 11.202], [6.312, 3.099, 10.886], [2.056, 1.378, 8.672], [2.7, 9.076, 11.631], [9.397, 8.417, 9.663], [1.471, 0.96, 11.536], [6.754, 6.752, 10.133], [2.912, 4.072, 12.593], [10.268, 4.333, 10.266], [4.242, 0.698, 11.72], [1.498, 8.148, 5.073], [10.365, 4.466, 8.66], [9.297, 2.789, 14.193], [6.758, 9.815, 5.442], [2.825, 8.132, 7.284], [5.564, 3.586, 9.561], [8.307, 6.558, 7.953], [2.994, 7.885, 5.676], [3.964, 8.042, 9.668], [2.879, 0.36, 9.581], [3.488, 2.918, 13.772], [8.932, 0.849, 6.492], [7.328, 6.768, 12.686], [9.318, 9.075, 5.175], [3.603, 5.219, 6.754], [0.397, 2.699, 6.745], [4.455, 2.186, 7.14], [5.073, 0.924, 6.303], [4.085, 4.296, 10.116], [9.614, 6.853, 14.687], [5.297, 2.321, 8.539], [10.45, 8.149, 7.282], [1.056, 3.74, 7.854], [3.242, 6.375, 11.564], [9.045, 8.014, 8.112], [8.076, 9.159, 7.534], [2.314, 5.494, 24.536], [2.608, 6.738, 20.643], [9.309, 5.494, 24.533], [9.113, 1.983, 17.628], [9.442, 6.698, 20.545], [4.088, 8.345, 20.398], [4.949, 9.723, 16.695], [7.602, -0.226, 20.374], [9.302, 2.684, 24.592], [2.308, 0.243, 24.542], [0.56, 1.535, 24.17], [0.564, 0.282, 22.587], [9.572, 5.134, 18.989], [9.316, 9.373, 23.073], [9.314, 0.245, 24.544], [0.56, 3.008, 22.784], [4.061, 6.784, 24.169], [0.561, 6.566, 18.652], [9.304, 5.498, 16.94], [5.811, 7.933, 24.596], [7.368, 7.038, 20.479], [5.807, 0.243, 24.529], [2.261, 6.886, 17.465], [7.569, 0.276, 22.586], [2.312, 4.121, 23.065], [5.737, 4.152, 21.004], [6.29, 7.384, 16.307], [10.479, 3.28, 18.399], [7.269, 3.208, 20.069], [7.728, 8.559, 19.178], [9.307, 4.119, 23.067], [7.547, 5.53, 22.586], [0.784, 7.658, 20.572], [4.151, 1.523, 20.506], [4.356, 3.039, 19.248], [5.804, 4.123, 23.069], [2.314, 2.686, 24.593], [8.689, 1.351, 19.638], [2.311, 7.936, 24.595], [10.339, 0.373, 17.454], [2.303, 9.21, 21.027], [5.964, 9.107, 21.024], [7.566, 8.254, 22.784], [5.3, 6.694, 20.246], [5.807, 5.491, 24.547], [9.256, 9.499, 21.084], [4.049, 0.274, 22.581], [7.497, 0.328, 17.198], [5.812, 9.365, 23.066], [5.804, 2.684, 24.593], [3.33, 8.202, 18.519], [4.062, 8.25, 22.776], [5.261, 1.922, 16.46], [4.056, 1.534, 24.162], [3.88, 5.031, 20.285], [4.058, 2.998, 22.768], [2.601, 0.833, 16.97], [7.561, 6.783, 24.171], [0.564, 8.254, 22.774], [0.566, 5.531, 22.582], [7.554, 3.004, 22.774], [2.277, 10.036, 18.449], [0.564, 6.787, 24.164], [2.313, 9.372, 23.067], [4.066, 5.527, 22.585], [2.729, 5.817, 14.373], [9.176, 3.817, 20.77], [4.834, 5.809, 14.034], [7.557, 1.537, 24.165], [9.316, 7.934, 24.596], [7.588, 3.157, 18.142], [6.206, 1.437, 20.476], [2.692, 1.568, 13.941], [5.636, 5.931, 15.77], [1.449, 8.693, 16.824], [9.636, 8.684, 17.458], [10.344, 9.276, 14.494], [10.832, 1.91, 20.6], [0.582, 9.128, 19.241], [1.115, 0.456, 15.263], [2.229, 1.336, 19.598], [9.94, 8.163, 12.195], [2.422, 3.822, 21.008], [3.006, 3.092, 17.467], [4.175, -0.189, 19.502], [1.196, 5.646, 15.855], [9.377, 2.045, 15.607], [6.621, 4.633, 12.832], [7.012, 5.06, 15.162], [7.605, 5.445, 19.341], [3.602, 6.702, 15.905], [6.299, 1.113, 12.316], [6.02, 0.418, 16.237], [6.427, 0.18, 14.566], [3.036, 5.262, 18.427], [5.191, 4.937, 17.057]]}, "run_times": ["melt and quench of 2 cells with the learned potential PET-MAD, 64 runs (168 atoms): 2,134 to 11,784 s each on 4 vCPUs (AMD EPYC, Intel Xeon).", "r²SCAN relaxation, 128 runs (168 atoms): 155 to 1,141 s each on 16 vCPUs (AMD EPYC, Intel Xeon).", "HSE06 single point, 4 runs (168 atoms): 984 to 2,833 s each on 16 vCPUs (AMD EPYC, Intel Xeon)."]}